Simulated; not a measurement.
{"formula": "Cs4GeSb2Cl12", "space_group": "R-3m", "property": "relaxed structure and formation energy", "method": {"name": "r²SCAN+rVV10", "program": "dft"}, "notes": ["A learned potential took the relaxation's first steps, and DFT finished it. No distortion of lower symmetry was looked for, except any that an order of spins or orbitals brings, so the crystal may be unstable against one.", "The values with spin–orbit coupling rest on a further run, with no atom moved. All the others leave it out.", "The hull is built from a list of measured and predicted phases of these elements, in the same method. Most of those were relaxed by a learned potential and then loosely by DFT, which in a few left the potential's cell as it was.", "A label such as Cs1 counts that element's sites, in the structure's order.", "Our list of phases has no other structure of this formula, so none was compared.", "The gap of a halide in r²SCAN+rVV10 is typically 25 to 35% too narrow, by our tests.", "With spin–orbit coupling a gap in r²SCAN+rVV10 is usually too narrow, so it needn't be nearer the real one than the gap without."], "caution": "Some of these results are doubtful; see the notes after them.", "values": {"formation_energy_eV_per_atom": -1.683, "energy_above_hull_meV_per_atom": 2, "cohesive_energy_eV_per_atom": 3.18, "band_gap_eV": 1.91, "density_g_per_cm3": 3.56, "volume_Å3_per_atom": 31.27, "magnetic_order": "none", "formation_energy_with_spin_orbit_eV_per_atom": -1.679, "band_gap_with_spin_orbit_eV": 1.69, "dimensions_of_bonding": 3, "is_polar": false, "nearest_neighbours_Å": {"Sb–Cl": 2.5, "Ge–Cl": 2.6, "Cs–Cl": 3.69}, "neighbours": {"Cs1": "12 Cl (3 at 3.69, 3 at 3.71 and 6 at 3.75 Å) [CsCl₁₂ cuboctahedron]", "Cs2": "12 Cl (6 at 3.75, 3 at 3.78 and 3 at 3.81 Å) [CsCl₁₂ cuboctahedron]", "Ge": "6 Cl at 2.60 Å [GeCl₆ octahedron]", "Sb": "6 Cl (3 at 2.50 and 3 at 2.81 Å)", "Cl1": "1 Sb at 2.50 Å and 4 Cs (1 at 3.69, 2 at 3.75 and 1 at 3.81 Å)", "Cl2": "1 Ge at 2.60 Å, 1 Sb at 2.81 Å (Ge–Cl–Sb 178°) and 4 Cs (1 at 3.71, 2 at 3.75 and 1 at 3.78 Å)"}, "lowest_mixture_of_other_formulas": [{"formula": "Cs3Sb2Cl9", "space_group": "P-3m1", "share_of_atoms": 0.737, "formation_energy_eV_per_atom": -1.716, "structure_is_from": "the Materials Project"}, {"formula": "CsGeCl3", "space_group": "R3m", "share_of_atoms": 0.263, "formation_energy_eV_per_atom": -1.599, "structure_is_from": "the Materials Project"}], "energy_above_that_mixture_meV_per_atom": 2}, "structure": {"cell": {"a": 7.492, "c": 36.669}, "sites": [["Cs", "6c", 0, 0, 0.1245], ["Cs", "6c", 0, 0, 0.3754], ["Ge", "3a", 0, 0, 0], ["Sb", "6c", 0, 0, 0.2451], ["Cl", "18h", 0.161, 0.839, 0.2074], ["Cl", "18h", 0.1623, 0.8377, 0.9586]], "relaxed_in": "r²SCAN+rVV10", "before_relaxation": {"source": "a guess, made by putting other elements into another crystal's structure, and relaxing or resizing it with learned potentials", "space_group": "R-3m", "cell": {"a": 7.629, "c": 37.049}, "sites": [["Cs", "6c", 0, 0, 0.1245], ["Cs", "6c", 0, 0, 0.3738], ["Ge", "3a", 0, 0, 0], ["Sb", "6c", 0, 0, 0.2459], ["Cl", "18h", 0.1567, 0.8433, 0.2081], ["Cl", "18h", 0.1614, 0.8386, 0.9586]]}}, "notes_on_the_results": {"notes": ["Through its 6 Cl, Ge shares corners with 6 Sb. Through its 6 Cl, Sb shares corners with 3 Ge. That count leaves out Cs.", "The formation energy is relative to bcc Cs, diamond Ge, rhombohedral Sb and Cl₂ molecules.", "The relaxed crystal is itself among the listed phases, one built by analogy with a form of Cs₄MnSb₂Cl₁₂.", "No moments survive from a start with parallel spins.", "Whether the band gap is direct is left open, since the calculated cell is nearly 2 copies of a smaller one, whose bands it folds together."], "on_the_method": {"known_error": "On compounds with a large volume per atom in our tests, it missed measured formation enthalpies by 0.06 eV per atom and volumes by 1.7% on average. Its competing phases and elements may have used any of our builds. Put on one zero, their energies agreed within 0.13 meV per atom in nine of ten, but about one magnetic run in fifty ended in another state."}}, "run_times": {"relaxation_and_ground_state": ["The learned potential PET-MAD, first guess at the structure, which DFT may not use (19 atoms): 12 s on 4 vCPUs (AMD EPYC).", "r²SCAN+rVV10 single point, 3 runs (19 atoms): from 16 s (16 k-points) to 35 s (25 k-points, spin-polarised) on 4 vCPUs (Intel Xeon), summing to 74 s.", "r²SCAN+rVV10 relaxation (19 atoms, 25 k-points, 8 steps): 12 s on 16 vCPUs (Intel Xeon).", "r²SCAN+rVV10 single point with band energies, 2 runs (19 atoms, 25 k-points): 5 s (bands at 27 k-points) and 9 s (bands at 12 k-points) on 16 vCPUs.", "r²SCAN+rVV10+SOC single point with band energies, 2 runs (19 atoms, 16 k-points): 8 s (with a search for the band edges over many further k-points) and 24 s (bands at 10 k-points) on 16 vCPUs.", "Together these used 21 vCPU-minutes."]}}